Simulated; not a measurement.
{"formula": "Os2Si3", "space_group": "Pbcn", "property": "Mössbauer parameters", "of": {"nucleus": "189Os"}, "method": {"name": "r²SCAN", "program": "dft", "known_error": "These runs use's own PAW data, which differ from the ground state's."}, "notes": ["The parameters are for atoms at rest. Velocities are for the γ ray of 36.2 keV. The coupling is eQVzz, for the ground level's tabulated quadrupole moment Q of +860 mb (Stone, IAEA, INDC(NDS)-0833, 2021). A site's number counts its element's sites in the structure's order.", "The isomer shift is against a source of ¹⁸⁹Ir, from the density at the nucleus by a straight line that is fitted to the measured shifts of 5 sites. So few sites, none of them in an alloy, make the known error itself unsure, and three of them are complex ions, which we calculated in salts of our own choice. We haven't compared this nucleus's calculated couplings with measured ones.", "Spin–orbit coupling is left out, which can move the gradients at and beside Os. In our tests it moved some heavy elements' by next to nothing, and Bi's in Bi₂Se₃ by over half.", "Where the asymmetry is near 1, the signs and Vzz's axis say little.", "The remaining notes are on the crystal's structure and ground state.", "In an intermetallic compound, boride, carbide or silicide of a transition metal, the gap in r²SCAN can be too wide as well as too narrow."], "caution": "The crystal's structure or ground state is in some doubt; see the notes after the results.", "structure": {"cell": {"a": 11.188, "b": 8.963, "c": 5.591}, "sites": [["Os", "4c", 0, 0.0374, 0.25], ["Os", "4c", 0, 0.577, 0.25], ["Os", "8d", 0.2449, 0.1871, 0.2377], ["Si", "8d", 0.0742, 0.2048, 0.9427], ["Si", "8d", 0.1324, 0.3965, 0.397], ["Si", "8d", 0.1804, 0.0636, 0.5895]], "relaxed_in": "r²SCAN", "starting_structure": "a calculated one from the Materials Project"}, "values": {"sites": {"Os1": {"isomer_shift_mm_per_s": 0.77, "quadrupole_coupling_mm_per_s": 9.55, "Vzz_1e21_V_per_m2": 13.4, "asymmetry": 0.25, "Vzz_axis": "at 48° to its shortest bond (to Si)"}, "Os2": {"isomer_shift_mm_per_s": 0.3, "quadrupole_coupling_mm_per_s": -17.35, "Vzz_1e21_V_per_m2": -24.4, "asymmetry": 0.63, "Vzz_axis": "along b"}, "Os3": {"isomer_shift_mm_per_s": 0.57, "quadrupole_coupling_mm_per_s": 6.47, "Vzz_1e21_V_per_m2": 9.09, "asymmetry": 0.99}}, "mean_isomer_shift_mm_per_s": 0.55}, "ground_state": {"method": "r²SCAN", "program": "dft", "energy_above_hull_meV_per_atom": 0, "magnetic_order": "none"}, "notes_on_the_results": {"notes": ["At Os3 the asymmetry is so near 1 that the quadrupole coupling and Vzz have no sign.", "By Löwdin's projections in the DFT code, Os1's d orbitals hold 7.29 electrons, and dxy + dx²−y² − (dxz + dyz)/2 − dz² is +0.01, with z along the axis of Vzz; Os2's d orbitals hold 7.31 electrons, and dxy + dx²−y² − (dxz + dyz)/2 − dz² is −0.06, with z along the axis of Vzz; Os3's d orbitals hold 7.26 electrons, and dxy + dx²−y² − (dxz + dyz)/2 − dz² is +0.01, with z along the axis of Vzz. These counts move charge from anions to cations, so they compare only between sites with like neighbours, and to about 0.03 electron. A positive imbalance makes Vzz more positive, but uneven p orbitals, which aren't counted, often outweigh it.", "The remaining notes are on the crystal's structure and ground state.", "Learned potentials relaxed some other structures of this formula and put them higher, and DFT didn't calculate them, so one may still be lower."]}, "run_times": {"this_property": ["r²SCAN single point with electric field gradients (40 atoms, 90 k-points): 2.2 min on 4 vCPUs (Intel Xeon).", "r²SCAN single point (40 atoms, 90 k-points): 28 s on 16 vCPUs (AMD EPYC).", "Together these used 16 vCPU-minutes."]}}